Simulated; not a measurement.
{"formula": "CuGe2SiAs4", "space_group": "Fmm2", "property": "electric field gradients and quadrupole couplings", "method": {"name": "r²SCAN", "program": "dft", "known_error": "In our tests on 74 crystals, 83 quadrupole couplings of various elements lay typically 10% from the measured ones, and within 25% four times in five, though small ones can be far off."}, "notes": ["The gradients are for atoms at rest. Vzz is the tensor's principal value of largest size. A coupling is the size of eQVzz/h, for the isotope's tabulated quadrupole moment Q (Stone, IAEA, INDC(NDS)-0833, 2021). A site's number counts its element's sites in the structure's order."], "caution": "Some of these results are doubtful; see the notes after them.", "values": {"sites": {"Cu": {"Vzz_1e21_V_per_m2": -1.86, "asymmetry": 0.39, "Vzz_axis": "along a", "isotope": "63Cu", "quadrupole_coupling_size_MHz": 9.92, "highest_NQR_line_MHz": 5.08}, "Ge": {"Vzz_1e21_V_per_m2": -2.23, "asymmetry": 0.2, "isotope": "73Ge", "quadrupole_coupling_size_MHz": 10.6, "highest_NQR_line_MHz": 1.76}, "Si": {"Vzz_1e21_V_per_m2": -0.85, "asymmetry": 0.03}, "As1": {"Vzz_1e21_V_per_m2": -12.6, "asymmetry": 0.03, "isotope": "75As", "quadrupole_coupling_size_MHz": 94.7, "highest_NQR_line_MHz": 47.3}, "As2": {"Vzz_1e21_V_per_m2": -17.9, "asymmetry": 0.52, "isotope": "75As", "quadrupole_coupling_size_MHz": 135, "highest_NQR_line_MHz": 70.2}}}, "structure": {"cell": {"a": 7.872, "b": 8.383, "c": 10.699}, "sites": [["Cu", "4a", 0, 0, 0], ["Ge", "8b", 0.25, 0.25, 0.2466], ["Si", "4a", 0, 0, 0.5006], ["As", "8c", 0, 0.2501, 0.8896], ["As", "8d", 0.2488, 0, 0.1225]], "relaxed_in": "r²SCAN", "starting_structure": "a calculated one from the Alexandria database"}, "ground_state": {"method": "r²SCAN", "program": "dft", "energy_above_hull_meV_per_atom": 73, "magnetic_order": "none"}, "notes_on_the_results": {"notes": ["By Löwdin's projections, Cu's d orbitals hold 9.76 electrons, and dxy + dx²−y² − (dxz + dyz)/2 − dz² is +0.01, with z along the axis of Vzz. These counts move charge from anions to cations, so they compare only between sites with like neighbours, and to about 0.03 electron. A positive imbalance makes Vzz more positive, but uneven p orbitals, which aren't counted, often outweigh it.", "At Ge, Si, As1 and As2, a coarser mesh of k-points may change the gradient by up to a quarter, or by 0.04 × 10²¹ V/m² where it is small."]}, "run_times": {"this_property": ["r²SCAN single point with electric field gradients, 2 runs (8 atoms): 17 s (1,024 k-points) and 28 s (2,304 k-points) on 16 vCPUs (AMD EPYC).", "r²SCAN single point (8 atoms, 576 k-points): 56 s on 4 vCPUs (Intel Xeon).", "Together these used 16 vCPU-minutes."]}}